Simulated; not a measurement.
{"formula": "Sr3Al2MoO9", "space_group": "P-3m1", "property": "lattice thermal conductivity", "of": {"temperature_K": 300}, "method": {"name": "the phonons' Boltzmann equation with three-phonon, four-phonon and isotope scattering, and wave-like tunnelling between branches, on forces from r²SCAN", "program": "The DFT code, phono3py 4.13 and FourPhonon 1.3, with our own scripts for the force constants", "known_error": "In our test of r²SCAN near 300 K on 44 crystals that are bonded in three dimensions, it lay typically 13% above single crystals' measured values and 50% above polycrystals', and one in ten was off by a factor of 2."}, "notes": ["The crystal is taken as perfectly ordered, and any mixing of its elements on one kind of site, as in a solid solution, would usually lower the conductivity, and greatly if their masses differ widely.", "The conductivity is a mean over directions, for the perfect lattice as it is at 0 K, whether or not that survives to this temperature.", "The force constants were fitted to the forces in 84 randomly displaced supercells, with Born charges found by perturbation theory with r²SCAN.", "The strongest bonds set the cubic forces' share, which says little of a loosely held atom.", "The carriers' medians are weighted by the heat that each mode carries, and that of the free path needn't be the product of the other two. These medians follow whichever modes still carry the heat, so more scattering can raise them.", "Branches are counted from the lowest at each wavevector.", "The phonons' mesh has 567 wavevectors, and a listed mode's share of the heat is that of all its equivalent wavevectors together. The modes nearest Γ also stand for the longer waves that the mesh misses, so their shares, and those of the lowest frequencies, depend on the mesh.", "Tunnelling between branches is in the conductivity, and is left out of the shares of the heat and of the medians.", "An element's sites are numbered in the order in which the structure lists them.", "Wavevectors q are in the reciprocal axes of the conventional cell.", "The remaining notes are on the crystal's structure and ground state.", "The gap in r²SCAN is typically 20 to 30% too narrow, by our tests."], "structure": {"cell": {"a": 5.422, "c": 6.67}, "sites": [["Sr", "1a", 0, 0, 0], ["Sr", "2d", "1/3", "2/3", 0.3167], ["Al", "2d", "1/3", "2/3", 0.8526], ["Mo", "1b", 0, 0, 0.5], ["O", "3e", 0.5, 0, 0], ["O", "6i", 0.167, 0.833, 0.6651]], "relaxed_in": "r²SCAN", "starting_structure": "a calculated one from the Alexandria database"}, "values": {"conductivity_W_per_m_K": 8.3, "conductivity_by_axis_W_per_m_K": {"a": 8.3, "b": 8.3, "c": 8.2}, "isotopically_pure_conductivity_W_per_m_K": 8.3, "conductivity_in_100_nm_grains_W_per_m_K": 6.3, "conductivity_by_axis_within_one_100_nm_grain_W_per_m_K": {"a": 6.4, "b": 6.4, "c": 6.1}, "frequency_below_which_heat_is_carried_in_100_nm_grains_cm-1": {"50%": 148, "90%": 375}, "percent_of_heat_by_the_lowest_three_branches_in_100_nm_grains": 45, "lattice_thermal_diffusivity_mm2_per_s": 3.0, "isochoric_heat_capacity_MJ_per_m3_K": 2.79, "heat_carriers": {"median_free_path_nm": 17, "median_speed_km_per_s": 3.8, "median_lifetime_ps": 5.6, "percent_of_heat_capacity_that_carries_half_the_heat": 1.4}, "frequency_below_which_heat_is_carried_cm-1": {"50%": 98, "90%": 340}, "percent_of_heat_by_frequency_cm-1": {"0 to 50": 12, "50 to 100": 40, "100 to 150": 11, "150 to 200": 12, "200 to 250": 8, "250 to 300": 5, "300 to 350": 3, "350 to 400": 4, "400 to 450": 3, "over 450": 2}, "percent_of_heat_by_branch": {"1": 17, "2": 20, "3": 21, "4": 1, "5": 1, "6": 1, "7 to 45": 39}, "modes_that_carry_the_most_heat": [{"branch": 3, "at": "q = (1/9, 0, 0)", "equivalent_wavevectors": 6, "frequency_cm-1": 61, "speed_km_per_s": 7.5, "lifetime_ps": 20, "percent_of_heat": 7.2}, {"branch": 2, "at": "q = (1/9, 0, 0)", "equivalent_wavevectors": 6, "frequency_cm-1": 36, "speed_km_per_s": 4.5, "lifetime_ps": 27, "percent_of_heat": 3.4}, {"branch": 3, "at": "q = (0, 0, 1/7)", "equivalent_wavevectors": 2, "frequency_cm-1": 57, "speed_km_per_s": 7.7, "lifetime_ps": 27, "percent_of_heat": 3.3}, {"branch": 3, "at": "q = (1/9, 0, 1/7)", "equivalent_wavevectors": 6, "frequency_cm-1": 81, "speed_km_per_s": 6.9, "lifetime_ps": 12, "percent_of_heat": 3.0}, {"branch": 2, "at": "q = (1/9, 0, 1/7)", "equivalent_wavevectors": 6, "frequency_cm-1": 49, "speed_km_per_s": 4.6, "lifetime_ps": 24, "percent_of_heat": 2.6}, {"branch": 1, "at": "q = (0, 1/9, 1/7)", "equivalent_wavevectors": 6, "frequency_cm-1": 50, "speed_km_per_s": 4.4, "lifetime_ps": 24, "percent_of_heat": 2.5}, {"branch": 1, "at": "q = (1/9, 0, 0)", "equivalent_wavevectors": 6, "frequency_cm-1": 31, "speed_km_per_s": 4.0, "lifetime_ps": 24, "percent_of_heat": 2.4}, {"branch": 2, "at": "q = (0, 1/9, 1/7)", "equivalent_wavevectors": 6, "frequency_cm-1": 51, "speed_km_per_s": 4.4, "lifetime_ps": 23, "percent_of_heat": 2.3}], "heat_capacity_weighted_anharmonic_linewidth_percent_of_frequency": 1.9, "cubic_forces_at_classical_thermal_displacements_percent_of_harmonic": 12, "four_phonon_percent_of_heat_carrying_phonons_scattering": 7, "tunnelling_percent_of_conductivity": 10}, "ground_state": {"method": "r²SCAN", "program": "dft", "energy_above_hull_meV_per_atom": 2, "magnetic_order": "none"}, "notes_on_the_results": {"notes": ["The conductivity would be 7% higher without four-phonon scattering, and 1% lower in the relaxation-time approximation.", "Our own correction for the longest sound waves, which phono3py's mesh samples poorly, gives 12% of the conductivity.", "The grains' walls are taken to scatter every phonon. The conductivity in grains includes 0.82 W/(m K) of tunnelling, which was calculated again with the walls' scattering added to the modes' widths. The values by axis within one grain include tunnelling.", "Tunnelling isn't calculated again for the mean values without four-phonon scattering and with one isotope of each element, but is held at 0.82 W/(m K).", "By the fitted force constants, the lowest optical mode at Γ is 129 cm⁻¹, moving the atoms mostly perpendicular to c, with 77% of its kinetic energy on Sr (70% on Sr1), 11% on Mo and 11% on O; and the lowest mode of the waves that double the cell, at A, is 87 cm⁻¹, moving the atoms mostly perpendicular to c, with 74% of its kinetic energy on Sr (50% on Sr1 and 24% on Sr2), 16% on O (11% on O2) and 11% on Al. A mode can be low because its atoms are heavy, so these shares needn't show which atom is held most loosely.", "A separate calculation of its harmonic spectrum, by frozen waves, found no imaginary mode at its own wavevectors."]}, "run_times": {"this_property": ["Drawing of randomly displaced supercells: 2 s on 4 vCPUs (AMD EPYC).", "r²SCAN single point, 68 runs: from 5 s (60 atoms, 2×2×2 k-mesh) to 26 s (75 atoms, 18 k-points) on 16 vCPUs (AMD EPYC), summing to 13 min.", "r²SCAN single point, 20 runs: from 10 s (45 atoms, 2×2×2 k-mesh) to 29 s (45 atoms, 12 k-points) on 4 vCPUs (AMD EPYC), summing to 5.9 min.", "r²SCAN DFPT permittivity and Born charges with their ground state (15 atoms, 100 k-points, further k-points of its own for the field's response): 27 s on 16 vCPUs (AMD EPYC).", "phono3py and FourPhonon, phonon Boltzmann transport with three-phonon scattering and randomly sampled four-phonon processes, after a fit of force constants to given forces (15 atoms, 567 three-phonon q-points): 6.5 min on 16 vCPUs (AMD EPYC).", "Together these used 5.6 vCPU-hours."]}}